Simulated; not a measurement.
{"formula": "Ni3Bi2Se2", "space_group": "R-3m", "property": "electric field gradients and quadrupole couplings", "method": {"name": "r²SCAN", "program": "our DFT code", "known_error": "In our tests on 74 crystals, 83 quadrupole couplings of various elements lay typically 10% from the measured ones, and within 25% four times in five, though small ones can be far off."}, "notes": ["The gradients are for atoms at rest. Vzz is the tensor's principal value of largest size. A coupling is the size of eQVzz/h, for the isotope's tabulated quadrupole moment Q (Stone, IAEA, INDC(NDS)-0833, 2021, and for Bi arXiv:2503.19488). A site's number counts its element's sites in the structure's order. The gradients are calculated with harder PAW data than usual, which can change the gradients at elements other than Bi by about a tenth.", "Spin–orbit coupling is left out, which can move the gradients at and beside Bi. In our tests it moved some heavy elements' by next to nothing, and Bi's in Bi₂Se₃ by over half.", "The gradient at Ni is less sure than the known error says. In our repeats of gradients over 0.3 × 10²¹ V/m² that passed our other checks, our DFT code's and VASP's sizes differed by over a quarter at 17 of 48 sites of Ni and 12 of 44 of Ir, against 4% of all others."], "caution": "Some of these results are doubtful; see the notes after them.", "structure": {"cell": {"a": 5.815, "c": 13.631}, "sites": [["Ni", "9d", 0.5, 0, 0.5], ["Bi", "3a", 0, 0, 0], ["Bi", "3b", 0, 0, 0.5], ["Se", "6c", 0, 0, 0.2794]], "relaxed_in": "r²SCAN", "starting_structure": "a calculated one from the Alexandria database"}, "values": {"sites": {"Ni": {"Vzz_1e21_V_per_m2": 0.88, "asymmetry": 0.65, "isotope": "61Ni", "quadrupole_coupling_size_MHz": 3.46, "highest_NQR_line_MHz": 1.85}, "Bi1": {"Vzz_1e21_V_per_m2": -42.8, "asymmetry": 0.0, "Vzz_axis": "along c", "isotope": "209Bi", "quadrupole_coupling_size_MHz": 436, "highest_NQR_line_MHz": 72.7}, "Bi2": {"Vzz_1e21_V_per_m2": 90.3, "asymmetry": 0.0, "Vzz_axis": "along c (towards a neighbouring Se)", "isotope": "209Bi", "quadrupole_coupling_size_MHz": 921, "highest_NQR_line_MHz": 153}, "Se": {"Vzz_1e21_V_per_m2": 0.79, "asymmetry": 0.0}}}, "ground_state": {"method": "r²SCAN", "program": "our DFT code", "energy_above_hull_meV_per_atom": 80, "magnetic_order": "none"}, "notes_on_the_results": {"notes": ["By Löwdin's projections, Bi1's p orbital along the axis of Vzz holds 1.21 electrons, and the two across it 0.98 each on average; Bi2's p orbital along the axis of Vzz holds 0.72 electrons, and the two across it 1.16 each on average. These counts move charge from anions to cations, so they compare only between sites with like neighbours, and to about 0.03 electron. In our tests such counts followed large changes of a gradient, but not always those of about 10%.", "At Ni and Se, a coarser mesh of k-points may change the gradient by up to a quarter, or by 0.04 × 10²¹ V/m² where it is small.", "The remaining notes are on the crystal's structure and ground state.", "The crystal lies 80 meV per atom above another structure of this formula, a measured one (COD 1524228) in space group C2/m.", "Spin–orbit coupling takes the ground state's density of states at the Fermi level from 0.44 to 0.54 per eV per atom."]}, "run_times": {"this_property": ["Our DFT code, r²SCAN single point with electric field gradients (7 atoms, 15×15×15 k-mesh, 800 eV cutoff): 72 s on 16 vCPUs (Intel Xeon).", "Our DFT code, r²SCAN single point with electric field gradients (7 atoms, 11×11×11 k-mesh, 800 eV cutoff): 72 s on 4 vCPUs (Intel Xeon).", "Our DFT code, r²SCAN single point (7 atoms, 9×9×9 k-mesh): 38 s on 4 vCPUs (Intel Xeon).", "Together these used 27 vCPU-minutes."]}}